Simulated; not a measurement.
{"material": "amorphous SiO₂/largely crystalline HfO₂ with an oxide layer of 50% Sc and 50% V", "family": "dipole layers between amorphous silica and largely crystalline hafnia", "design": {"dopant": "Sc", "codopant": "V", "share": 50}, "added_cations_1e14_per_cm2": {"Sc": 3.63, "V": 3.63}, "method": "Learned potentials made this structure. NEP89 quenched the two films, and PET-MAD relaxed them, and then, with every mass set to 25 u, melted the middle of the stack at 5000 K, held it at 3200 K for 4.5 ps, cooled it to 1400 K in 9 ps and then to 100 K, and relaxed it. r²SCAN at 500 eV (PAW, Γ point, dipole correction) then relaxed it for up to 12 steps, towards 0.12 eV/Å. Atoms tagged 0 stayed where the potentials put them, and those tagged 2 moved as one body. The undoped stacks' and crystalline oxides' values were calculated beforehand in the DFT code, with the same PAW files. A threshold shift is the vacuum step of a blank, which is the same stack with a layer of HfO₂, less this stack's.", "check_against_measurements": "This method missed its check: for six elements, differences between mean shifts were 0.32 V off, where 0.25 was allowed and predicting no change gives 0.44. That supports a large change's direction, and not its size. The other quantities are unchecked. Measured with Sc alone, in other stacks: −0.05 V for a whole film of its oxide, with fixed charge taken out (Adachi et al., ECS Transactions 11(4), 157, 2007). No measured shift was compared for V.", "limits": "There is no silicon channel, gate metal or fixed charge, and the layer was put at the interface by hand. The potentials have no explicit long-range electrostatics. PET-MAD's energies favour large dipoles more than r²SCAN's do, so it probably exaggerates differences between layers. The slab's free faces can set its gap. The melt's height is fixed by an assumed volume for each oxide, which the added thickness mostly repeats.", "note": "This is one small glass. Its step scatters from glass to glass by 0.6 to 1.2 V, depending on the layer, so only the mean of many is a prediction. A state's shares are as the DFT code divides it among the atoms, and another division would give other shares.", "zero_of_the_shifts": "The blank only adds HfO₂ to HfO₂, which should shift nothing, yet its vacuum step lies 0.26 ± 0.05 V from that of the stack with no layer, for an unknown cause. So the zero of these shifts is unsure by about that much, and those from the blank were mostly more negative than the measured ones. This layer's mean shift is negative from the blank and positive from the stack with no layer, so the calculation doesn't show which way it moves a threshold.", "threshold_shift_of_all_cells_V": {"mean": -0.174, "standard_error": 0.071, "cells": 126, "mean_from_the_stack_with_no_layer": 0.092}, "r2SCAN": {"vacuum_step_hafnia_less_silica_eV": -0.805, "slab_gap_eV": 1.597, "highest_filled_state_shares": {"Si": 0.0, "O": 0.96, "Hf": 0.04, "Sc": 0.0, "V": 0.0}, "lowest_empty_state_shares": {"Si": 0.02, "O": 0.26, "Hf": 0.0, "Sc": 0.01, "V": 0.71}, "threshold_shift_V": -0.443, "largest_force_left_eV_per_angstrom": 0.114, "dopants": {"Sc": {"effective_coordination_number": 4.95, "oxygen_bond_angstrom": 2.079, "share_of_its_oxygens_on_Si": 0.61, "share_of_its_oxygens_on_Hf": 0.5}, "V": {"effective_coordination_number": 3.83, "oxygen_bond_angstrom": 1.723, "share_of_its_oxygens_on_Si": 0.19, "share_of_its_oxygens_on_Hf": 0.75}}, "Si_O_Si_bridges": 40, "oxygens_on_one_Si": 16, "O_O_bonds": 0}, "structure_from_the_learned_potentials": {"cell_angstrom": [10.5, 10.5, 29.0], "elements": "Si O O O O O O Si O Si O O Si O Si Si O O O O O O O Si O Si Si Si O Si O O Si O Si O O O Si Si O O O O O O Si Si O O O O O O Si Si O O O O O Si Si O O O O Si O Si O Si Hf O O Hf O O Hf Hf Hf O O Hf O O Hf O O O O O O Hf Hf O O Hf O O O O O O O O Hf O O Hf O O Hf Hf O O Hf O O O O O O Hf O Hf O O O Hf O O O Hf Hf Hf Hf O O O O O Hf Hf Sc V O O V Sc O O V O O O O O O O O Sc O O Sc O O V", "tags": "111010101010111010011001010101100011111010010110000111001101001101000001211112221112221121212212111211121112221221221211222121111212212121212222111111111111111111111111", "positions_angstrom": [[7.379, 7.323, 12.866], [4.252, 7.759, 10.166], [5.903, 7.863, 13.096], [4.388, 4.452, 5.944], [2.704, 9.567, 11.175], [7.135, 4.186, 5.877], [4.72, 1.535, 12.129], [8.097, 5.47, 6.252], [8.088, 4.478, 10.196], [2.338, 1.19, 5.688], [6.243, 1.514, 9.711], [5.652, 2.505, 7.321], [5.714, 7.758, 9.481], [8.879, 10.36, 10.516], [7.703, 4.4, 11.769], [0.326, 8.301, 8.313], [8.221, 8.044, 11.674], [5.387, 7.601, 7.922], [7.51, 8.94, 6.855], [7.557, 2.826, 17.804], [1.892, 6.968, 11.224], [2.685, 3.723, 7.656], [7.8, 0.941, 7.446], [1.692, 2.682, 10.642], [9.202, 10.196, 5.3], [8.754, 0.699, 11.884], [0.176, 9.542, 5.631], [1.406, 6.992, 12.79], [9.549, 5.746, 5.552], [6.066, 1.807, 11.325], [9.469, 8.22, 9.254], [5.148, 8.707, 5.66], [6.307, 1.23, 8.093], [0.181, 9.492, 7.245], [2.662, 8.17, 10.415], [4.452, 6.026, 18.445], [9.638, 2.609, 16.531], [2.799, 7.358, 13.558], [7.331, 5.268, 8.988], [5.132, 10.328, 5.916], [7.208, 5.739, 12.512], [1.743, 5.409, 5.716], [5.978, 4.854, 8.158], [0.593, 3.19, 14.212], [0.517, 6.892, 7.523], [3.128, 2.346, 9.829], [0.072, 9.55, 13.712], [0.481, 6.482, 5.949], [0.49, 7.967, 5.163], [2.345, 2.781, 5.231], [3.814, 0.568, 5.371], [6.772, 8.993, 9.743], [1.735, 8.439, 9.098], [8.262, 7.33, 14.275], [2.765, 4.144, 6.086], [6.256, 7.944, 6.591], [6.738, 6.529, 9.826], [8.1, 4.347, 15.8], [8.501, 5.274, 7.828], [1.137, 4.072, 11.343], [6.557, 0.323, 5.253], [7.849, 10.387, 6.184], [8.039, 2.71, 16.15], [7.356, 1.789, 15.089], [1.267, 0.123, 5.059], [0.855, 2.454, 9.256], [5.297, 0.058, 7.542], [2.272, 2.344, 8.402], [1.971, 1.234, 7.272], [5.749, 4.013, 6.767], [7.004, 6.656, 5.972], [8.337, 8.844, 10.259], [10.029, 2.167, 23.506], [8.498, 0.082, 17.389], [7.387, 3.991, 20.25], [0.993, 5.645, 19.784], [2.177, 0.478, 20.272], [3.631, 3.916, 23.933], [2.188, 7.414, 22.411], [4.779, 5.664, 23.499], [1.263, 2.217, 19.758], [4.56, 6.65, 15.726], [7.269, 5.686, 18.179], [10.027, 5.666, 23.514], [6.029, 5.665, 21.914], [6.071, 0.414, 23.88], [5.961, 5.454, 19.735], [10.413, 5.251, 16.272], [8.879, 7.417, 23.941], [4.995, 3.543, 19.252], [8.882, 0.423, 23.941], [1.648, 1.355, 15.962], [8.88, 3.915, 23.936], [4.778, 9.162, 23.504], [2.378, 9.144, 19.458], [0.778, 9.16, 21.929], [6.837, 8.614, 17.581], [8.916, 4.501, 17.821], [5.342, 1.097, 18.434], [0.822, 3.918, 23.879], [6.986, 7.192, 20.277], [1.54, 10.212, 13.852], [9.01, 4.198, 12.787], [3.306, 9.163, 22.117], [9.317, 9.015, 19.45], [1.29, 7.628, 15.656], [1.674, 9.914, 15.988], [8.558, 2.167, 22.117], [0.822, 0.416, 23.879], [7.444, 7.416, 22.407], [1.552, 1.843, 12.009], [3.63, 7.414, 23.932], [10.03, 9.166, 23.516], [6.488, 2.257, 19.67], [8.557, 9.168, 22.13], [3.303, 5.665, 22.116], [8.097, 7.533, 18.704], [0.785, 2.165, 21.924], [2.411, 2.267, 18.12], [7.551, 0.541, 20.112], [0.777, 5.669, 21.927], [3.309, 2.163, 22.122], [6.072, 3.921, 23.879], [4.285, 2.586, 17.447], [3.631, 0.412, 23.935], [5.205, 9.887, 17.2], [5.326, 4.206, 16.632], [2.83, 4.296, 16.579], [2.04, 4.008, 20.338], [7.445, 0.417, 22.413], [1.626, 6.442, 17.993], [8.556, 5.668, 22.126], [6.07, 7.411, 23.875], [4.377, 8.211, 14.319], [7.442, 3.918, 22.407], [1.094, 3.113, 16.526], [4.778, 2.164, 23.512], [0.288, 3.811, 18.522], [6.032, 2.171, 21.929], [9.632, 6.028, 19.118], [0.821, 7.417, 23.889], [6.032, 9.16, 21.922], [2.193, 3.914, 22.406], [2.194, 0.413, 22.408], [2.981, 0.412, 12.454], [8.89, 0.088, 19.011], [9.318, 10.351, 13.112], [0.536, 5.738, 13.382], [0.154, 3.315, 12.628], [8.179, 9.035, 15.889], [10.082, 1.261, 19.301], [4.734, 1.263, 16.012], [0.472, 6.878, 16.827], [1.268, 9.372, 17.872], [6.297, 9.609, 15.311], [4.273, 10.077, 13.686], [3.599, 9.233, 16.072], [10.134, 9.54, 15.295], [6.541, 3.3, 11.78], [2.013, 7.336, 20.305], [9.555, 2.092, 11.818], [5.766, 0.789, 14.278], [0.281, 8.185, 12.907], [7.145, 0.863, 12.186], [9.278, 5.521, 14.418], [9.324, 7.588, 16.951], [4.127, 9.159, 18.71], [4.21, 5.452, 16.834]]}, "structure_after_r2SCAN": {"cell_angstrom": [10.5, 10.5, 29.0], "elements": "Si O O O O O O Si O Si O O Si O Si Si O O O O O O O Si O Si Si Si O Si O O Si O Si O O O Si Si O O O O O O Si Si O O O O O O Si Si O O O O O Si Si O O O O Si O Si O Si Hf O O Hf O O Hf Hf Hf O O Hf O O Hf O O O O O O Hf Hf O O Hf O O O O O O O O Hf O O Hf O O Hf Hf O O Hf O O O O O O Hf O Hf O O O Hf O O O Hf Hf Hf Hf O O O O O Hf Hf Sc V O O V Sc O O V O O O O O O O O Sc O O Sc O O V", "tags": "111010101010111010011001010101100011111010010110000111001101001101000001211112221112221121212212111211121112221221221211222121111212212121212222111111111111111111111111", "positions_angstrom": [[7.525, 7.233, 12.822], [4.281, 7.716, 10.153], [6.063, 7.802, 13.027], [4.388, 4.452, 5.944], [2.758, 9.505, 11.17], [7.135, 4.186, 5.877], [4.836, 1.487, 12.094], [8.097, 5.47, 6.252], [8.124, 4.426, 10.165], [2.338, 1.19, 5.688], [6.322, 1.488, 9.71], [5.652, 2.505, 7.321], [5.742, 7.733, 9.48], [8.972, 10.318, 10.494], [7.833, 4.335, 11.756], [0.326, 8.301, 8.313], [8.352, 7.991, 11.647], [5.387, 7.601, 7.922], [7.51, 8.94, 6.855], [7.863, 2.613, 17.726], [1.96, 6.883, 11.164], [2.685, 3.723, 7.656], [7.8, 0.941, 7.446], [1.806, 2.578, 10.655], [9.202, 10.196, 5.3], [8.904, 0.646, 11.873], [0.176, 9.542, 5.631], [1.552, 6.889, 12.747], [9.549, 5.746, 5.552], [6.199, 1.738, 11.331], [9.464, 8.18, 9.215], [5.148, 8.707, 5.66], [6.307, 1.23, 8.093], [0.181, 9.492, 7.245], [2.692, 8.125, 10.384], [4.842, 5.818, 18.348], [9.963, 2.45, 16.498], [2.965, 7.248, 13.474], [7.344, 5.24, 8.989], [5.132, 10.328, 5.916], [7.288, 5.67, 12.444], [1.743, 5.409, 5.716], [5.978, 4.854, 8.158], [0.763, 3.107, 14.18], [0.517, 6.892, 7.523], [3.195, 2.278, 9.782], [0.266, 9.456, 13.671], [0.481, 6.482, 5.949], [0.49, 7.967, 5.163], [2.345, 2.781, 5.231], [3.814, 0.568, 5.371], [6.806, 8.962, 9.765], [1.735, 8.444, 9.098], [8.424, 7.215, 14.216], [2.765, 4.144, 6.086], [6.256, 7.944, 6.591], [6.758, 6.5, 9.823], [8.411, 4.157, 15.74], [8.501, 5.274, 7.828], [1.334, 3.987, 11.376], [6.557, 0.323, 5.253], [7.849, 10.387, 6.184], [8.367, 2.519, 16.087], [7.677, 1.581, 15.043], [1.267, 0.123, 5.059], [0.895, 2.429, 9.303], [5.297, 0.058, 7.542], [2.272, 2.344, 8.402], [1.971, 1.234, 7.272], [5.749, 4.013, 6.767], [7.004, 6.656, 5.972], [8.38, 8.818, 10.249], [10.468, 1.943, 23.417], [8.813, -0.105, 17.314], [7.805, 3.772, 20.139], [1.384, 5.427, 19.699], [2.583, 0.272, 20.19], [4.071, 3.692, 23.844], [2.628, 7.191, 22.322], [5.219, 5.44, 23.41], [1.654, 1.997, 19.695], [4.851, 6.493, 15.612], [7.627, 5.492, 18.097], [10.467, 5.442, 23.426], [6.468, 5.441, 21.825], [6.51, 0.19, 23.791], [6.355, 5.241, 19.661], [10.736, 5.067, 16.253], [9.319, 7.194, 23.852], [5.384, 3.347, 19.194], [9.322, 0.199, 23.852], [1.928, 1.203, 15.893], [9.32, 3.691, 23.847], [5.217, 8.938, 23.416], [2.664, 8.925, 19.405], [1.218, 8.936, 21.84], [7.135, 8.444, 17.532], [9.26, 4.281, 17.8], [5.677, 0.895, 18.383], [1.262, 3.694, 23.79], [7.387, 6.978, 20.199], [1.757, 10.059, 13.821], [9.162, 4.193, 12.757], [3.746, 8.939, 22.028], [9.696, 8.799, 19.337], [1.541, 7.459, 15.613], [1.915, 9.762, 15.945], [8.998, 1.944, 22.028], [1.262, 0.193, 23.79], [7.884, 7.193, 22.318], [1.658, 1.722, 12.001], [4.07, 7.191, 23.843], [10.469, 8.942, 23.427], [6.85, 2.037, 19.599], [8.997, 8.945, 22.041], [3.742, 5.441, 22.027], [8.437, 7.349, 18.606], [1.225, 1.942, 21.835], [2.77, 2.078, 18.04], [7.961, 0.344, 20.024], [1.216, 5.446, 21.838], [3.749, 1.94, 22.034], [6.511, 3.698, 23.79], [4.641, 2.426, 17.393], [4.071, 0.189, 23.846], [5.489, 9.701, 17.16], [5.672, 4.023, 16.52], [3.18, 4.122, 16.527], [2.448, 3.795, 20.246], [7.885, 0.194, 22.324], [1.997, 6.238, 17.906], [8.996, 5.444, 22.037], [6.51, 7.187, 23.786], [4.546, 8.086, 14.259], [7.882, 3.694, 22.318], [1.426, 2.958, 16.503], [5.217, 1.941, 23.423], [0.634, 3.603, 18.495], [6.471, 1.947, 21.84], [10.027, 5.873, 18.997], [1.261, 7.193, 23.8], [6.471, 8.937, 21.833], [2.633, 3.69, 22.318], [2.634, 0.19, 22.319], [3.153, 0.324, 12.449], [9.272, -0.12, 18.91], [9.538, 10.299, 13.07], [0.719, 5.626, 13.37], [0.286, 3.274, 12.622], [8.411, 8.856, 15.814], [10.493, 1.034, 19.174], [5.018, 1.094, 15.976], [0.771, 6.706, 16.812], [1.549, 9.162, 17.817], [6.529, 9.438, 15.262], [4.491, 9.967, 13.625], [3.84, 9.091, 16.002], [10.356, 9.401, 15.252], [6.713, 3.198, 11.834], [2.419, 7.096, 20.224], [9.659, 2.065, 11.804], [6.016, 0.628, 14.254], [0.426, 8.076, 12.886], [7.284, 0.771, 12.178], [9.499, 5.44, 14.461], [9.58, 7.369, 16.807], [4.394, 8.943, 18.621], [4.567, 5.277, 16.736]]}, "run_times": ["melt and quench of 2 cells with the learned potential PET-MAD, 64 runs (168 atoms): 1,994 to 5,073 s each on 4 vCPUs (AMD EPYC, Intel Xeon).", "r²SCAN relaxation, 128 runs (168 atoms): 128 to 999 s each on 16 vCPUs (AMD EPYC, Intel Xeon).", "HSE06 single point, 4 runs (168 atoms): 721 to 1,553 s each on 16 vCPUs (AMD EPYC, Intel Xeon)."]}